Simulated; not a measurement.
{"property": "core-level binding energies and their shifts (XPS)", "surface": "α-quartz SiO₂(0001) with 9.7 geminal silanols per nm²", "species": "S (sulfur atom), adsorbed whole. It is bonded to 1 O of the surface. It accepts 1 hydrogen bond.", "structure_from": "r²SCAN+rVV10 in our DFT code relaxed it, after a search with a learned potential. It's the lowest structure found in which the adsorbate stays whole, but the search also met a lower product of a reaction. In that functional it lies at -0.51 eV from the clean slab and the free adsorbate.", "series": ["Core levels after adsorption of single atoms on α-quartz SiO₂(0001) with 9.7 geminal silanols per nm², changing the element", "Core levels after adsorption of S on hydroxylated SiO₂, changing its form and face"], "slab": "The slab was cut from the bulk crystal, with five planes of Si. Its lowest layers are held at the bulk's places, and their cut bonds are capped with OH. Its top was annealed with the learned potential PET-MAD-S 1.6, and r²SCAN+rVV10 then chose among several forms. Here its cell has 35 Si, 84 O, 28 H and S in all, on 1.44 nm², which makes 0.70 of the added species per nm².", "definition": "A binding energy is the energy that takes one electron out of that atom's core shell, with the other electrons relaxed and the nuclei held, as in the main line of an X-ray photoelectron spectrum (XPS). It counts from the clean face's vacuum level, with the substrate's own lines held where they are on the clean face, as spectra are aligned in practice. A measured spectrum counts from the sample's Fermi level, and so lies several eV lower, so it's the distances between the lines here, the substrate's included, that compare with one. A shift is this line less the other, so that a positive one is a higher binding energy. Its initial-state part is the change in the depth of the shell's Kohn–Sham level without a hole, and its final-state part is the rest, which is negative where the hole is better screened. Satellites, multiplets and vibrations are left out.", "method": "Plane-wave PAW DFT in VASP 6.6.1, in r²SCAN, HSE06 and PBEsol, all on that one structure, with a cutoff of 450 eV, real-space projectors, Gaussian smearing of 0.05 eV, the Γ point, and the Coulomb kernel cut off across the vacuum. The PAW files are Si_GW, O, H and S_GW. Each energy is the difference of two self-consistent total energies, with and without the hole (ΔSCF). The hole is spherical and has no spin, and the rest of the core is frozen. The runs have no spin. The electron leaves the slab. Our own classical correction turns the thin slab, with a hole in every cell, into a thick solid with one hole. It treats the hole as a charge in a layered dielectric (after Komsa and Pasquarello, Phys. Rev. Lett. 110, 095505, 2013), whose permittivity is the slab's own answer to a field in r²SCAN. With a hole the bands' fillings are held, with few or no empty bands, so VASP's warnings of too few bands and of their order are expected. The energy is minimised until a step gains under 3 meV, or for at most 16 steps (twice, if those still gain over 30), in PBEsol from the ground state's orbitals, and then in each other functional from the last one's. That aims at the state which grows out of the ground state, though where the hole pulls an empty level down, electrons can drift into it. Charges are Bader's, from critic2, and count the hole's own. They're only a rough guide to a shift, since a hole makes its atom's basin swell, and the border between two atoms of one element moves easily. So a species' gain of Bader electrons overstates what the hole draws from the slab, most of all where its atom is bonded to the surface. A bond here is a distance within about 0.4 Å of the sum of two covalent radii.", "scale": "The calculation gives only differences, so each functional is made to match one measured line of each element, which no shift depends on: S 2p3/2 at 170.2 eV in H2S gas (as given by Jolly, 1980); O 1s at 539.9 eV in H2O gas (as given by Ozaki et al., 2016); Si 2p3/2 at 107.1 eV in SiH4 gas (our estimate from the 107.3 eV that Ozaki et al., 2016 give for Si 2p, which we take for the doublet's centre).", "known_errors": "Our lab check was on OH, water and small molecules on oxides, half of them on TiO₂. r²SCAN missed 14 measured shifts between two lines of one element in one sample by 0.30 eV on average, or 11% of their mean size (HSE06 by 0.31 eV and PBEsol by 0.29 eV), and by 1.1 at most, and had the right sign in 14 of the 14 of 0.2 eV or more. It missed 4 distances between lines of unlike elements by 0.34 eV on average, or 0.16% (HSE06 by 0.26 eV and PBEsol by 0.53 eV), and by 0.5 at most. That met our own marks. It had no case like this one, with such a species on this sort of substrate, so these values' errors may be larger. On the molecules by which we chose the PAW files, r²SCAN's shifts differed on average from those of all-electron PySCF, whose whole core relaxes, by 0.29 eV for S (6%; 6 molecules; 0.05 eV in the final-state part alone), 0.03 eV for O (2%; 8 molecules; 0.05 eV in the final-state part alone) and 0.18 eV for Si (7%; 6 molecules; 0.11 eV in the final-state part alone). In tests on a few insulators and semiconductors, a line moved by 0.03 eV on average and 0.16 at most with the holes twice as far apart, at the same coverage (21 holes, in PBEsol); by 0.03 eV on average and 0.10 at most with a thicker slab (9 holes, in PBEsol); by 0.01 eV on average and 0.08 at most with a finer k-mesh (15 holes, in PBEsol); by 0.03 eV on average and 0.13 at most with a cutoff of 600 eV and exact projectors (9 holes, in r²SCAN). Between our thin slabs of one compound, the distance of the substrate's own lines from each other varies by up to about 0.4 eV (0.7 in SrTiO₃). No shift of a surface species from a free molecule was checked against measurements, and such a one also has the error of the face's vacuum level. The lines are for this coverage, and include the field of the species in the other cells. In three PBEsol tests outside metals, a quarter of the coverage moved a line by 0.14 to 0.37 eV, or 14 to 27% of the species' change to the vacuum level. A line also depends on its structure: bonds 0.02 Å shorter moved one molecule's Hf 4f by 0.22 eV.", "substrate": {"about": "Its own lines are of a hole on one atom near the clean slab's middle, which is only 5 Å under its outermost atoms, moved by their initial-state shifts to the mean of that element's atoms there.", "binding_energy_eV": {"Si 2p3/2": {"r²SCAN": 108.69, "HSE06": 108.74, "PBEsol": 108.44}, "O 1s": {"r²SCAN": 538.0, "HSE06": 537.98, "PBEsol": 537.98}}, "electronic_permittivity_in_the_slab's_middle_in_r²SCAN": 2.4, "change_of_the_vacuum_level_from_the_clean_face's_in_r²SCAN_eV": 0.37}, "lines": [{"line": "S 2p3/2", "atom": "S1", "which_is": "S, bonded to O of the surface", "atoms_like_it_with_itself": 1, "bond_lengths_ang": {"surface O": [1.81]}, "hydrogen_bonds": ["accepted from O, 1.95 Å from the H"], "height_over_the_clean_face's_outermost_heavy_atom_ang": 1.3, "binding_energy_eV": {"r²SCAN": 168.04, "HSE06": 168.14, "PBEsol": 168.08}, "shifts": [{"from": "free H2S's S bonded to 2 H", "eV": {"r²SCAN": -2.16, "HSE06": -2.06, "PBEsol": -2.12}, "initial-state_part_in_r²SCAN_eV": -0.49, "final-state_part_in_r²SCAN_eV": -1.67}], "in_r²SCAN": {"bader_charge_without_and_with_the_hole_e": [-0.12, 0.34], "species'_gain_of_bader_electrons_with_the_hole": 0.54, "correction_for_the_hole's_images_already_included_eV": 2.45}}, {"line": "O 1s", "atom": "O2", "which_is": "surface O bonded to H and Si, and to S of the species", "atoms_like_it_with_itself": 1, "bond_lengths_ang": {"H": [1.06], "Si": [1.67], "species S": [1.81]}, "hydrogen_bonds": ["donated to O, 1.42 Å from the H"], "height_over_the_clean_face's_outermost_heavy_atom_ang": -0.2, "binding_energy_eV": {"r²SCAN": 539.51, "HSE06": 539.42, "PBEsol": 539.48}, "shifts": [{"from": "the substrate's own line", "eV": {"r²SCAN": 1.51, "HSE06": 1.44, "PBEsol": 1.5}, "initial-state_part_in_r²SCAN_eV": 1.77, "final-state_part_in_r²SCAN_eV": -0.26}], "in_r²SCAN": {"bader_charge_without_and_with_the_hole_e": [-1.38, -0.84], "correction_for_the_hole's_images_already_included_eV": 2.38}}], "agreement_of_the_functionals": {"shifts_whose_sign_they_agree_on": 2, "shifts_whose_sign_they_disagree_on": 0, "their_mean_span": "0.08 eV, or 5% of the shifts' mean size"}, "clean_face's_top_atoms'_binding_energies_in_r²SCAN_eV": ["O bonded to H and Si, 0.3 Å deep: 538.32", "O bonded to 2 Si, 1.5 Å deep: 538.17", "O bonded to 2 Si, 2.3 Å deep: 538.12"], "structure": {"about": "In Å, with z along the outward normal. The atoms with lines are numbered, and the rest of the species and the slab's nearest atoms follow.", "cell_ang": [[12.878, 0.0, 0.0], [-6.439, 11.153, 0.0], [0.0, 0.0, 21.0]], "atoms": ["S1 0.00 0.00 0.00", "O2 -0.91 -0.33 -1.53", "H -1.20 -1.35 -1.55", "Si -1.39 1.07 -2.30", "H 1.75 0.26 -0.83", "O -1.37 -2.75 -1.45", "O -0.05 1.83 -2.78", "O -2.21 0.67 -3.62", "O -2.31 2.00 -1.35", "O 2.66 0.47 -1.24", "H -2.32 -3.00 -1.41", "H -3.26 1.78 -1.32", "O -3.71 -1.25 -2.79", "O 0.89 -2.85 -2.78", "O 0.06 -1.33 -4.74", "Si -3.27 -0.44 -4.12", "Si -0.38 -3.74 -2.34"]}, "run_times": ["the ground state of a slab in VASP, in PBEsol and then r²SCAN and then HSE06, with its answer to a field (148 atoms): 1,632 s on 16 vCPUs (AMD EPYC).", "a core hole of a slab in VASP, in PBEsol and then r²SCAN and then HSE06, 2 runs (148 atoms): 892 to 1,070 s each on 16 vCPUs (AMD EPYC, Intel Xeon)."]}